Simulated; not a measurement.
{"formula": "Rb2TeBr6", "space_group": "I4/m", "property": "electric field gradients and quadrupole couplings", "method": {"name": "r²SCAN+rVV10", "program": "dft", "known_error": "In our tests on 74 crystals, 83 quadrupole couplings of various elements lay typically 10% from the measured ones, and within 25% four times in five, though small ones can be far off."}, "notes": ["The gradients are for atoms at rest. Vzz is the tensor's principal value of largest size. A coupling is the size of eQVzz/h, for the isotope's tabulated quadrupole moment Q (Stone, IAEA, INDC(NDS)-0833, 2021). A site's number counts its element's sites in the structure's order.", "Spin–orbit coupling is left out, which can move the gradients at and beside Te. In our tests it moved some heavy elements' by next to nothing, and Bi's in Bi₂Se₃ by over half.", "The remaining notes are on the crystal's structure and ground state.", "The gap of a halide in r²SCAN+rVV10 is typically 25 to 35% too narrow, by our tests."], "structure": {"cell": {"a": 7.484, "c": 10.95}, "sites": [["Rb", "4d", 0, 0.5, 0.25], ["Te", "2a", 0, 0, 0], ["Br", "4e", 0, 0, 0.248], ["Br", "8h", 0.2205, 0.287, 0]], "relaxed_in": "r²SCAN+rVV10", "starting_structure": "a calculated one from the Materials Project"}, "values": {"sites": {"Rb": {"Vzz_1e21_V_per_m2": -0.92, "asymmetry": 0.0, "isotope": "87Rb", "quadrupole_coupling_size_MHz": 2.98, "highest_NQR_line_MHz": 1.49}, "Te": {"Vzz_1e21_V_per_m2": 1.11, "asymmetry": 0.0}, "Br1": {"Vzz_1e21_V_per_m2": 35.7, "asymmetry": 0.0, "Vzz_axis": "along c (towards a neighbouring Te)", "isotope": "79Br", "quadrupole_coupling_size_MHz": 266, "highest_NQR_line_MHz": 133}, "Br2": {"Vzz_1e21_V_per_m2": 36.4, "asymmetry": 0.04, "Vzz_axis": "at right angles to c (towards a neighbouring Te)", "isotope": "79Br", "quadrupole_coupling_size_MHz": 272, "highest_NQR_line_MHz": 136}}}, "ground_state": {"method": "r²SCAN+rVV10", "program": "dft", "energy_above_hull_meV_per_atom": 0, "magnetic_order": "none"}, "notes_on_the_results": {"notes": ["By Löwdin's projections, Br1's p orbital along the axis of Vzz holds 1.57 electrons, and the two across it 1.94 each on average; Br2's p orbital along the axis of Vzz holds 1.57 electrons, and the two across it 1.94 each on average. These counts move charge from anions to cations, so they compare only between sites with like neighbours, and to about 0.03 electron. In our tests such counts followed large changes of a gradient, but not always those of about 10%."]}, "run_times": {"this_property": ["r²SCAN+rVV10 single point with electric field gradients (9 atoms, 5×5×5 k-mesh): 11 s on 4 vCPUs (AMD EPYC).", "r²SCAN+rVV10 single point (9 atoms, 5×5×5 k-mesh): 13 s on 4 vCPUs (AMD EPYC).", "Together these used 96 vCPU-seconds."]}}